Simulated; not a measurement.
{"formula": "AcPdTeO6", "space_group": "P-31c", "property": "band gap", "method": {"name": "HSE06, without phonons or spin–orbit coupling", "program": "dft", "known_error": "In our one test on a magnet of a 4d or 5d metal HSE06's gap was about 2 eV wider than the measured one, and in 44 magnetic insulators of 3d metals it missed by 0.7 eV on average."}, "notes": ["Whether the gap is direct is judged in the zone of the magnetic cell, which is twice as large as the crystal's primitive cell and folds its bands.", "Spin–orbit coupling, which is left out, may change this gap.", "The remaining notes are on the crystal's structure and ground state.", "r²SCAN can choose the wrong magnetic order, or give one to a crystal that really has none."], "caution": "The crystal's structure or ground state is in some doubt; see the notes after the results.", "values": {"band_gap_eV": 2.12, "gap_type": "direct", "least_direct_gap_eV": 2.12, "band_gap_with_spin_orbit_eV": null, "sizes_of_the_largest_moments_within_atomic_spheres_μB": {"Pd": 0.58}}, "structure": {"cell": {"a": 5.339, "c": 10.706}, "sites": [["Pd", "2c", "1/3", "2/3", 0.25], ["Ac", "2b", 0, 0, 0], ["Te", "2d", "2/3", "1/3", 0.25], ["O", "12i", 0.024, 0.3824, 0.6468]], "relaxed_in": "r²SCAN", "starting_structure": "a calculated one from the Alexandria database"}, "ground_state": {"method": "r²SCAN", "program": "dft", "energy_above_hull_meV_per_atom": 13, "band_gap_eV": 0.74, "band_gap_with_spin_orbit_eV": 0.74, "magnetic_order": "antiferromagnetic"}, "notes_on_the_results": {"notes": ["HSE06 with spin–orbit coupling isn't set up here for magnets. The change that the coupling makes in r²SCAN would leave a gap of 2.11 eV, but what it does to this partly filled shell there needn't hold in HSE06.", "The remaining notes are on the crystal's structure and ground state.", "A distortion to a lower symmetry strains the crystal by up to 1.7% and shifts atoms by up to 0.09 Å, which is averaged out in the structure that is given."]}, "run_times": {"this_property": ["HSE06 single point with band energies (36 atoms, 8 k-points, bands at 3 k-points, spin-polarised): 99 s on 32 vCPUs (Intel Xeon)."]}}